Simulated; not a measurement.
{"formula": "SrGa2Sb2O7", "space_group": "R32", "property": "Seebeck coefficient against doping and temperature", "of": {"carriers": "electrons"}, "method": {"name": "Boltzmann equation at a constant relaxation time, on HSE06's bands with spin–orbit coupling, as our own script fitted them to its levels and r²SCAN's", "program": "The DFT code and BoltzTraP2 26.3.1", "known_error": "In our only tests with gaps over 1 eV in r²SCAN, on three oxides and TiCoSb, whose gaps reach 2.2 eV, it fell short of all 14 measured coefficients, typically by a third."}, "notes": ["BoltzTraP2 interpolated the bands from 149 k-points that symmetry leaves distinct, and misses further points near the edges by about 1 meV.", "Each mass is that of one parabolic band with as many electrons and the same conductivity or Seebeck coefficient.", "While one sign of carrier conducts, the coefficient depends on how the relaxation time changes with energy, and not on its length. The second set of values has scattering in proportion to the density of states, which in doped crystals missed measurements by more, nearly always falling short, and sometimes had the wrong sign.", "The highest power factor is sought among the dopings of 10¹⁷ to 10²¹ per cm³ that give the coefficient the carriers' own sign, and leave the Fermi level within 0.5 eV of the gap.", "Doping only moves the Fermi level in the static crystal's bands, which is crude at 10²¹ per cm³. Phonon drag and polarons are left out, and whether the crystal can be so doped or so heated isn't calculated.", "The remaining notes are on the crystal's structure and ground state.", "The gap in r²SCAN is typically 20 to 30% too narrow, by our tests."], "caution": "Some of these results are doubtful; see the notes after them.", "structure": {"cell": {"a": 5.422, "c": 23.914}, "sites": [["Sr", "3a", 0, 0, 0], ["Ga", "6c", 0, 0, 0.4249], ["Sb", "6c", 0, 0, 0.2232], ["O", "3b", 0, 0, 0.5], ["O", "18f", 0.0102, 0.6267, 0.9343]], "relaxed_in": "r²SCAN", "starting_structure": "a calculated one, made by putting other elements into a structure from the Materials Project or the Crystallography Open Database and relaxing it with the learned potential PET-OMat"}, "values": {"net_doping_per_cm3": [1e+18, 1e+19, 1e+20, 1e+21], "seebeck_coefficient_microvolt_per_K": {"300 K": [-609, -411, -213, -45], "600 K": [-669, -471, -272, -84], "900 K": [-702, -504, -305, -110]}, "seebeck_coefficient_with_scattering_by_density_of_states_microvolt_per_K": {"300 K": [-601, -403, -207, -40], "600 K": [-661, -463, -265, -74], "900 K": [-691, -493, -294, -95]}, "seebeck_coefficient_by_axis_microvolt_per_K": {"a": {"300 K": [-609, -411, -213, -45], "600 K": [-669, -470, -272, -84], "900 K": [-702, -504, -305, -109]}, "c": {"300 K": [-614, -416, -219, -57], "600 K": [-689, -491, -294, -125], "900 K": [-773, -575, -380, -222]}}, "conductivity_over_relaxation_time_1e18_per_ohm_m_s": {"300 K": [0.031, 0.31, 3.1, 28], "600 K": [0.03, 0.3, 2.9, 27], "900 K": [0.028, 0.28, 2.8, 26]}, "conductivity_over_relaxation_time_by_axis_1e18_per_ohm_m_s": {"a": {"300 K": [0.046, 0.46, 4.6, 42], "600 K": [0.044, 0.44, 4.4, 41], "900 K": [0.042, 0.42, 4.2, 39]}, "c": {"300 K": [0.00025, 0.0025, 0.025, 0.27], "600 K": [0.00026, 0.0026, 0.026, 0.29], "900 K": [0.0003, 0.003, 0.03, 0.37]}}, "fermi_level_above_the_conduction_band_bottom_eV": {"300 K": [-0.13, -0.07, 0.0, 0.15], "600 K": [-0.3, -0.18, -0.05, 0.15], "900 K": [-0.48, -0.3, -0.12, 0.14]}, "conductivity_mass_in_electron_masses": {"300 K": [0.92, 0.92, 0.92, 1.0], "600 K": [0.95, 0.95, 0.96, 1.0], "900 K": [1.0, 1.0, 1.0, 1.1]}, "seebeck_mass_in_electron_masses": {"300 K": [2.5, 2.4, 2.3, 1.5], "600 K": [1.9, 1.9, 1.9, 1.5], "900 K": [1.7, 1.7, 1.6, 1.3]}, "highest_power_factor_over_relaxation_time_1e10_W_per_m_K2_s": {"300 K": 15, "600 K": 28, "900 K": 38}, "doping_at_that_power_factor_per_cm3": {"300 K": 2e+20, "600 K": 3e+20, "900 K": 4e+20}, "seebeck_coefficient_at_that_power_factor_microvolt_per_K": {"300 K": -168, "600 K": -171, "900 K": -177}, "gap_of_these_bands_eV": 4.32}, "ground_state": {"method": "r²SCAN", "program": "dft", "energy_above_hull_meV_per_atom": 32, "magnetic_order": "none"}, "notes_on_the_results": {"notes": ["The bands are r²SCAN's, corrected by a fit to HSE06's own levels at 35 k-points. Near the edges the fit misses a point that is left out of it by about 2 meV, on average.", "The bands have a gap of 4.32 eV, against a gap of 3.62 eV in r²SCAN with spin–orbit coupling.", "Within 0.3 eV of their bottom, the conduction bands have minima at a point near k = (0.33, 0.35, 0.17) (2 valleys). Here k is in the reciprocal axes of the conventional cell. Valleys with a barrier of under 15 meV between them count as one.", "The values without an axis are for grains of all orientations side by side. It can conduct under 5% as well along c as it does at best, so the coefficient there is of little use."]}, "run_times": {"this_property": ["r²SCAN+SOC single point with band energies, 5 runs (12 atoms, 49 k-points): from 8 s (bands at 8 k-points) to 71 s (bands at 118 k-points) on 16 vCPUs (Intel Xeon), summing to 2.4 min.", "r²SCAN+SOC single point with band energies (12 atoms, 49 k-points, bands at 5 k-points): 45 s on 4 vCPUs (Intel Xeon).", "Gaussian-process model of a hybrid's correction to the bands, 3 runs: 1 s each on 4 vCPUs (AMD EPYC), summing to 3 s.", "HSE06+SOC single point with band energies, 2 runs (12 atoms, 25 k-points, light settings): 2.3 min (bands at 18 k-points) and 5.8 min (bands at 12 k-points) on 16 vCPUs.", "BoltzTraP2, band interpolation and Boltzmann transport (12 atoms, 14 bands, 149 irreducible k-points): 4 s on 4 vCPUs (AMD EPYC).", "BoltzTraP2, band interpolation and search for valleys (12 atoms, 14 bands, 149 irreducible k-points): 2 s on 4 vCPUs (AMD EPYC).", "Together these used 2.9 vCPU-hours."]}}